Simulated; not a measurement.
{"formula": "LiAcSnSe3", "space_group": "P2_1/m", "property": "orbital make-up of the electronic states", "method": {"name": "r²SCAN+rVV10, with Löwdin's projections of the states", "program": "our DFT code", "known_error": "In our tests on 61 crystals, our DFT code and VASP agreed within 0.05 eV on a centre and 1 point on a share nine times in ten, but another choice of orbitals often changes a share by 10 to 60% of itself, and typically moves a centre by 0.1 eV, or by 0.3 for an early metal's d and 0.7 for a metal's p."}, "notes": ["Our DFT code projects the states on free atoms' orbitals, made orthogonal by Löwdin's method, and our own script averages over energy, so counts and shares are approximate.", "A shell's centre is the mean energy of the middle 80% of its filled states, over all its element's atoms, and its marks are the means around their 10% and 90% points. Its count includes its share of the bonds, so a formally empty shell has one too.", "Energies are from the valence-band top, and states are counted down to −12 eV, or −17 for Ac 6d, Sn 5s, Sn 5p and Se 4p. A shell may have gaps between its marks, so its centre is a mean and needn't be a level. Weight in a distant band can pull a mark far out, and the centre too.", "The shares of the highest filled and the lowest empty state are means over any states that are degenerate with them. Those within 0.3 eV can differ, since a flatter band nearby can outweigh that state.", "The rest of the states lies in shells that aren't named, such as most elements' outer s, or in no orbital, as between the atoms. Most metals' empty p shells aren't projected on, so their neighbours' counts and shares take in part of that weight.", "The d shell of Ac is wide enough to take in part of the neighbours' states, so its weight in the filled states can be too high.", "The f shell of Ac is empty in the free atom, so its count is mixed in from other states, and its weight in the filled states depends much on the projection.", "These states are calculated without spin–orbit coupling, which would split Se 4p and Sn 5p.", "The remaining notes are on the crystal's structure and ground state.", "The gap in r²SCAN+rVV10 is typically 20 to 30% too narrow, by our tests."], "structure": {"cell": {"a": 8.851, "b": 4.206, "c": 9.211, "beta": 101.4}, "sites": [["Li", "2e", 0.0986, 0.25, 0.0938], ["Ac", "2e", 0.1729, 0.25, 0.7268], ["Sn", "2e", 0.66, 0.25, 0.6545], ["Se", "2e", 0.1033, 0.25, 0.3736], ["Se", "2e", 0.5858, 0.25, 0.3441], ["Se", "2e", 0.8028, 0.25, 0.0157]], "relaxed_in": "r²SCAN+rVV10", "starting_structure": "a calculated one from the Alexandria database"}, "values": {"filled_shells": {"Ac 6d": {"electrons_per_atom": 1.8, "centre_eV": null, "lower_mark_eV": null, "upper_mark_eV": -1.0}, "Ac 5f": {"electrons_per_atom": 0.4, "centre_eV": -2.31, "lower_mark_eV": -7.0, "upper_mark_eV": -0.7}, "Sn 5s": {"electrons_per_atom": 1.9, "centre_eV": -5.39, "lower_mark_eV": -7.9, "upper_mark_eV": -0.4}, "Sn 5p": {"electrons_per_atom": 1.7, "centre_eV": null, "lower_mark_eV": null, "upper_mark_eV": -1.9}, "Se 4p": {"electrons_per_atom": 4.7, "centre_eV": -2.32, "lower_mark_eV": -4.4, "upper_mark_eV": -0.9}}, "shares_within_0.3_eV_of_the_valence_band_top_percent": {"Se 4p": 62, "Sn 5s": 23, "Ac 6d": 5, "Ac 5f": 4, "Sn 5p": 2, "the rest": 3}, "shares_within_0.3_eV_of_the_conduction_band_bottom_percent": {"Ac 6d": 61, "Se 4p": 11, "Sn 5p": 10, "Ac 5f": 2, "the rest": 15}, "shares_of_the_highest_filled_state_percent": {"Se 4p": 64, "Sn 5s": 24, "Ac 5f": 5, "Ac 6d": 2, "Sn 5p": 2, "the rest": 3}, "shares_of_the_lowest_empty_state_percent": {"Ac 6d": 68, "Se 4p": 11, "Sn 5p": 7, "Ac 5f": 2, "the rest": 12}}, "ground_state": {"method": "r²SCAN+rVV10", "program": "our DFT code", "energy_above_hull_meV_per_atom": 74, "magnetic_order": "none"}, "notes_on_the_results": {"notes": ["Part of Ac 6d lies far down, among the s bands, which pull its lower mark down to −12.5 eV, and can pull its centre too, which comes out at −3.94 eV, so neither is given as a value.", "Part of Sn 5p lies far down, among the s bands, which pull its lower mark down to −11.5 eV, and can pull its centre too, which comes out at −3.94 eV, so neither is given as a value."]}, "run_times": {"this_property": ["Our DFT code, r²SCAN+rVV10 single point with density of states (12 atoms, 54 k-points, 546-point k-mesh for the density of states): 70 s on 16 vCPUs (Intel Xeon)."]}}